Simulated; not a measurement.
{"formula": "Mg2Ni4Si3", "space_group": "Cmce", "property": "electric field gradients and quadrupole couplings", "method": {"name": "r²SCAN", "program": "our DFT code", "known_error": "In our tests on 74 crystals, 83 quadrupole couplings of various elements lay typically 10% from the measured ones, and within 25% four times in five, though small ones can be far off."}, "notes": ["The gradients are for atoms at rest. Vzz is the tensor's principal value of largest size. A coupling is the size of eQVzz/h, for the isotope's tabulated quadrupole moment Q (Stone, IAEA, INDC(NDS)-0833, 2021). A site's number counts its element's sites in the structure's order."], "caution": "Some of these results are doubtful; see the notes after them.", "values": {"sites": {"Mg": {"Vzz_1e21_V_per_m2": -0.63, "asymmetry": 0.97, "isotope": "25Mg", "quadrupole_coupling_size_MHz": 3.01, "highest_NQR_line_MHz": 0.8}, "Ni1": {"Vzz_1e21_V_per_m2": -2.23, "asymmetry": 0.14, "isotope": "61Ni", "quadrupole_coupling_size_MHz": 8.75, "highest_NQR_line_MHz": 4.39}, "Ni2": {"Vzz_1e21_V_per_m2": -1.34, "asymmetry": 0.46, "isotope": "61Ni", "quadrupole_coupling_size_MHz": 5.23, "highest_NQR_line_MHz": 2.71}, "Si1": {"Vzz_1e21_V_per_m2": -3.85, "asymmetry": 0.45}, "Si2": {"Vzz_1e21_V_per_m2": 2.48, "asymmetry": 0.04}}}, "structure": {"cell": {"a": 5.016, "b": 13.758, "c": 6.673}, "sites": [["Mg", "8f", 0, 0.0951, 0.398], ["Ni", "8e", 0.25, 0.4295, 0.25], ["Ni", "8f", 0, 0.176, 0.0154], ["Si", "4a", 0, 0, 0], ["Si", "8e", 0.25, 0.2624, 0.25]], "relaxed_in": "r²SCAN", "starting_structure": "a calculated one from the Alexandria database"}, "ground_state": {"method": "r²SCAN", "program": "our DFT code", "energy_above_hull_meV_per_atom": 24, "magnetic_order": "none"}, "notes_on_the_results": {"notes": ["The gradient at Ni1 and Ni2 is less sure than the known error says. In our repeats of gradients over 0.3 × 10²¹ V/m² that passed our other checks, our DFT code's and VASP's sizes differed by over a quarter at 17 of 48 sites of Ni and 12 of 44 of Ir, against 4% of all others.", "At Ni1, Ni2, Si1 and Si2, a coarser mesh of k-points may change the gradient by up to a quarter, or by 0.04 × 10²¹ V/m² where it is small.", "Where the asymmetry is near 1, Vzz's sign and axis say little."]}, "run_times": {"this_property": ["Our DFT code, r²SCAN single point with electric field gradients, 2 runs (18 atoms): 13 s (420 k-points) and 27 s (900 k-points) on 16 vCPUs (AMD EPYC)."]}}